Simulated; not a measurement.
{"formula": "Ba5Pt2O9", "space_group": "P321", "property": "electric field gradients and quadrupole couplings", "method": {"name": "r²SCAN", "program": "dft", "known_error": "In our tests on 74 crystals, 83 quadrupole couplings of various elements lay typically 10% from the measured ones, and within 25% four times in five, though small ones can be far off."}, "notes": ["The gradients are for atoms at rest. Vzz is the tensor's principal value of largest size. A coupling is the size of eQVzz/h, for the isotope's tabulated quadrupole moment Q (Stone, IAEA, INDC(NDS)-0833, 2021). A site's number counts its element's sites in the structure's order.", "Spin–orbit coupling is left out, which can move the gradients at and beside Pt. In our tests it moved some heavy elements' by next to nothing, and Bi's in Bi₂Se₃ by over half.", "The remaining notes are on the crystal's structure and ground state.", "In our tests on compounds of Rh, Ir, Pd, Pt or Au with oxygen or a halogen, the gap in r²SCAN was typically 30 to 50% narrower than HSE06's, which may itself be too wide.", "With spin–orbit coupling a gap in r²SCAN is usually too narrow, so it needn't be nearer the real one than the gap without."], "caution": "Some of these results are doubtful; see the notes after them.", "values": {"sites": {"Ba1": {"Vzz_1e21_V_per_m2": -35.6, "asymmetry": 0.0, "isotope": "137Ba", "quadrupole_coupling_size_MHz": 203, "highest_NQR_line_MHz": 102}, "Ba2": {"Vzz_1e21_V_per_m2": -40.4, "asymmetry": 0.0, "isotope": "137Ba", "quadrupole_coupling_size_MHz": 231, "highest_NQR_line_MHz": 115}, "Ba3": {"Vzz_1e21_V_per_m2": -12.6, "asymmetry": 0.88, "isotope": "137Ba", "quadrupole_coupling_size_MHz": 71.9, "highest_NQR_line_MHz": 40.3}, "Ba4": {"Vzz_1e21_V_per_m2": 9.23, "asymmetry": 0.83, "isotope": "137Ba", "quadrupole_coupling_size_MHz": 52.7, "highest_NQR_line_MHz": 29.2}, "Ba5": {"Vzz_1e21_V_per_m2": 7.02, "asymmetry": 0.99, "isotope": "137Ba", "quadrupole_coupling_size_MHz": 40.0, "highest_NQR_line_MHz": 23.1}, "Pt1": {"Vzz_1e21_V_per_m2": null}, "Pt2": {"Vzz_1e21_V_per_m2": null}, "Pt3": {"Vzz_1e21_V_per_m2": null}, "O1": {"Vzz_1e21_V_per_m2": -12.2, "asymmetry": 0.27, "Vzz_axis": "at right angles to c", "isotope": "17O", "quadrupole_coupling_size_MHz": 7.55, "highest_NQR_line_MHz": 2.23}, "O2": {"Vzz_1e21_V_per_m2": 13.3, "asymmetry": 0.08, "Vzz_axis": "towards a neighbouring Pt", "isotope": "17O", "quadrupole_coupling_size_MHz": 8.22, "highest_NQR_line_MHz": 2.46}, "O3": {"Vzz_1e21_V_per_m2": -11.6, "asymmetry": 0.13, "Vzz_axis": "at right angles to c", "isotope": "17O", "quadrupole_coupling_size_MHz": 7.19, "highest_NQR_line_MHz": 2.15}, "O4": {"Vzz_1e21_V_per_m2": 14.5, "asymmetry": 0.11, "Vzz_axis": "towards a neighbouring Pt", "isotope": "17O", "quadrupole_coupling_size_MHz": 8.97, "highest_NQR_line_MHz": 2.68}, "O5": {"Vzz_1e21_V_per_m2": 14.0, "asymmetry": 0.13, "Vzz_axis": "towards a neighbouring Pt", "isotope": "17O", "quadrupole_coupling_size_MHz": 8.7, "highest_NQR_line_MHz": 2.6}}}, "structure": {"cell": {"a": 10.188, "c": 8.926}, "sites": [["Ba", "1a", 0, 0, 0], ["Ba", "2d", "1/3", "2/3", 0.2466], ["Ba", "3e", 0.6339, 0, 0], ["Ba", "3f", 0.6697, 0, 0.5], ["Ba", "6g", 0.0313, 0.3347, 0.7361], ["Pt", "2c", 0, 0, 0.3458], ["Pt", "2d", "1/3", "2/3", 0.5912], ["Pt", "2d", "1/3", "2/3", 0.9001], ["O", "3f", 0.1484, 0, 0.5], ["O", "6g", 0.0069, 0.8329, 0.2215], ["O", "6g", 0.1718, 0.6497, 0.7458], ["O", "6g", 0.1754, 0.4897, 0.0251], ["O", "6g", 0.1764, 0.4938, 0.4664]], "relaxed_in": "r²SCAN", "starting_structure": "a calculated one from the Materials Project"}, "ground_state": {"method": "r²SCAN", "program": "dft", "energy_above_hull_meV_per_atom": 0, "magnetic_order": "none"}, "notes_on_the_results": {"notes": ["In 10²¹ V/m², Vzz comes out as +3.49 (asymmetry 0.00) at Pt1, +1.0 (asymmetry 0.00) at Pt2 and +1.41 (asymmetry 0.00) at Pt3. That isn't given as a value, since it's what is left of large parts that cancel, on which our codes have disagreed.", "By Löwdin's projections, O2's p orbital along the axis of Vzz holds 1.44 electrons, and the two across it 1.75 each on average; O4's p orbital along the axis of Vzz holds 1.42 electrons, and the two across it 1.76 each on average; O5's p orbital along the axis of Vzz holds 1.42 electrons, and the two across it 1.76 each on average. These counts move charge from anions to cations, so they compare only between sites with like neighbours, and to about 0.03 electron. In our tests such counts followed large changes of a gradient, but not always those of about 10%.", "Where the asymmetry is near 1, Vzz's sign and axis say little.", "The remaining notes are on the crystal's structure and ground state.", "The ground state's band edges weren't searched for again with spin–orbit coupling, so its gap with that may be too wide."]}, "run_times": {"this_property": ["r²SCAN single point with electric field gradients (48 atoms, 80 k-points): 38 s on 16 vCPUs (AMD EPYC).", "r²SCAN single point (48 atoms, 80 k-points): 54 s on 16 vCPUs (AMD EPYC).", "Together these used 25 vCPU-minutes."]}}